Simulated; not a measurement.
{"formula": "LiTl2TiCl6", "space_group": "C2/m", "property": "refractive index and optical absorption", "method": {"name": "r²SCAN+U+rVV10 by independent particles, moved to HSE06's gap, without excitons, local fields, phonons or spin–orbit coupling", "program": "dft", "known_error": "We have no test on magnets, and in our tests on 54 other crystals with direct gaps over 1.2 eV, it missed the refractive index measured below the gap by 3% on average."}, "notes": ["In a magnet one shift for all transitions is crude, and those within an ion's own shell, which colour many such crystals, are missing. If p, d or f levels of Tl form a band edge, spin–orbit coupling mixes them, which can brighten a weak or forbidden transition, though not one that parity forbids, and can shrink the spread between polarisations.", "The onsets share the error of HSE06's gap. In our tests on 44 magnetic insulators of 3d metals, HSE06 missed the measured gap, mostly an edge of absorption, by 0.7 eV on average, and was usually too wide.", "The remaining notes are on the crystal's structure and ground state.", "In our tests on five chlorides and bromides, the gap in r²SCAN with a U was up to 1.5 eV too narrow.", "r²SCAN+U+rVV10 can choose the wrong magnetic order, or give one to a crystal that really has none.", "A U can give moments to a compound with one d electron that really has none, as it does the metal SrVO₃, and VO₂, whose ions really pair.", "With a U, an order of the d orbitals can distort a crystal far more than it really does."], "caution": "Some of these results are doubtful; see the notes after them.", "values": {"refractive_index_at_long_wavelengths": 1.96, "electronic_permittivity": 3.85, "refractive_index_at_589_nm": 2.02, "refractive_index_at_589_nm_by_polarisation": {"at 35° from c": 2.0, "along b": 2.02, "at 37° from a": 2.03}, "birefringence_at_long_wavelengths": 0.025, "birefringence_at_589_nm": 0.029, "abbe_number": 25, "onset_of_direct_absorption_at_1_per_μm_eV": 3.43, "onset_above_band_gap_eV": 0.76, "onset_of_direct_absorption_at_10_per_μm_eV": 4.66, "direct_absorption_at_589_nm_per_μm": 0, "efficiency_of_an_ideal_solar_cell_0.5_μm_thick_by_direct_absorption_percent": 0.7}, "structure": {"cell": {"a": 11.971, "b": 6.868, "c": 5.923, "beta": 92.09}, "sites": [["Li", "2a", 0, 0, 0], ["Tl", "4i", 0.3332, 0, 0.7258], ["Ti", "2c", 0, 0, 0.5], ["Cl", "4i", 0.1647, 0, 0.2697], ["Cl", "8j", 0.0822, 0.248, 0.743]], "relaxed_in": "r²SCAN+U+rVV10 (U = 1.4 eV on Ti)", "starting_structure": "a calculated one, made by putting other elements into a structure from the Materials Project or the Crystallography Open Database and relaxing it with the learned potential PET-OMat"}, "ground_state": {"method": "r²SCAN+U+rVV10", "program": "dft", "energy_above_hull_meV_per_atom": 0, "magnetic_order": "antiferromagnetic"}, "notes_on_the_results": {"notes": ["Every transition is moved up by 0.94 eV, which makes the least direct gap 2.75 eV, as in HSE06. The band gap in HSE06 is 2.68 eV, and without phonons nothing is absorbed between the two.", "The transition across r²SCAN+U+rVV10's least direct gap is forbidden or nearly so: its Kane energy 2|p|²/m is under 0.01 eV. The first transition at that point whose mean Kane energy is 1 eV or more lies 2.58 eV higher.", "Direct absorption that is under 1 per μm, but can still matter in a thick piece, begins at the least direct gap of 2.75 eV.", "Some polarisation reaches 1 per μm at 3.39 eV, but from 3.52 to 3.88 eV none does, and only at 4.44 eV do they all. The first polarisation lies at 16° from c and the last along b, 90° apart. In between, the strongest absorption falls back to 0.00 per μm, at 3.69 eV.", "Up to 10 eV, the mean ε₂, smoothed by 0.1 eV, has peaks of 1.6 at 4.8 eV, 2.1 at 5.4 eV and 7.1 at 7.0 eV.", "Sunlight (AM1.5G) offers 4.2 mA/cm² above the band gap of 2.68 eV, of which a film 500 nm thick on a mirror, with no reflection at its front, absorbs 0.3 by direct transitions. With only the radiative loss of a perfect absorber with that gap, a film's efficiency would be 0.7%.", "A weaker band lies below the main absorption, and the onset at 1 per μm may be either's.", "The remaining notes are on the crystal's structure and ground state.", "The crystal's relaxation began in space group P-3m1 with 10 atoms in the primitive cell, and didn't keep that symmetry."]}, "run_times": {"this_property": ["HSE06 single point with band energies (20 atoms, 18 k-points, bands at 4 k-points, spin-polarised): 86 s on 16 vCPUs (Intel Xeon).", "r²SCAN+U+rVV10 single point with independent-particle optics (20 atoms, 96 k-points, 48-point k-mesh for the optics, 182 bands, k·p interpolation between the k-points, spin-polarised): 2.1 min on 16 vCPUs (Intel Xeon).", "r²SCAN+U+rVV10 single point with independent-particle optics (20 atoms, 96 k-points, 1 k-point for the optics, 45 empty bands, spin-polarised): 2.4 min on 16 vCPUs (Intel Xeon).", "Together these used 95 vCPU-minutes."]}}